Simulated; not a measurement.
{"formula": "Ba2CoO4", "space_group": "Cmcm", "property": "effective masses", "method": {"name": "r²SCAN+U without spin–orbit coupling or phonons, as the bare bands' conductivity masses, averaged over each edge's carriers at 300 K", "program": "The DFT code and BoltzTraP2 26.3.1"}, "notes": ["A carrier's mass is the harmonic mean over directions.", "The distance to the next band is the least at one k-point, among the states within 0.1 eV of the edge.", "The masses are averaged over magnetic domains.", "The moments are held in their order, which a real crystal may have lost at 300 K. Another order, even of nearly the same energy, can halve or double a heavy mass.", "Values are capped at 50 mₑ. A heavier mass is only rough, and the interpolation's noise can make it far too light.", "These masses can depend strongly on the U, and with the same U two codes differed by a quarter in one of our tests. Real carriers in such a crystal may hop as small polarons, which are left out.", "The remaining notes are on the crystal's structure and ground state.", "In our tests on oxides, the gap in r²SCAN with a U missed measured ones by 0.5 eV on average, and was about as often too wide as too narrow.", "r²SCAN+U can choose the wrong magnetic order, or give one to a crystal that really has none."], "caution": "Some of these results are doubtful; see the notes after them.", "values": {"electron_mass_mₑ": 8.4, "electron_masses_by_direction_mₑ": {"along a": 4.2, "along b": 8.8, "along c": "over 50"}, "electron_density_of_states_mass_mₑ": 6.9, "effective_density_of_conduction_states_at_300_K_per_cm3": 4.6e+20, "distance_to_the_next_conduction_band_of_its_spin_eV": 0.02, "hole_mass_mₑ": "over 50", "hole_masses_by_direction_mₑ": {"along a": "over 50", "along b": "over 50", "along c": "over 50"}, "hole_density_of_states_mass_mₑ": 23, "effective_density_of_valence_states_at_300_K_per_cm3": 2.8e+21, "distance_to_the_next_valence_band_of_its_spin_eV": 0.0}, "structure": {"cell": {"a": 8.078, "b": 11.848, "c": 5.703}, "sites": [["Ba", "8g", 0.2428, 0.1413, 0.25], ["Co", "4c", 0, 0.8574, 0.25], ["O", "8f", 0, 0.2386, 0.5049], ["O", "8g", 0.1943, 0.9277, 0.25]], "relaxed_in": "r²SCAN+U (U = 2.3 eV on Co)", "starting_structure": "a calculated one from the Alexandria database"}, "ground_state": {"method": "r²SCAN+U", "program": "dft", "energy_above_hull_meV_per_atom": 122, "magnetic_order": "antiferromagnetic"}, "notes_on_the_results": {"notes": ["Electrons: 4.15 mₑ along a, 8.77 along b and 520 along c, with a harmonic mean of 8.41. Their density-of-states mass, with all bands and valleys, is 6.95 mₑ. At the edge's own wavevector, the next band of its spin lies 0.24 eV higher. Among the states within 0.1 eV of the edge, that vertical distance falls to about 0.02 eV.", "Holes: 52 mₑ along a, 88 along b and 150 along c, with a harmonic mean of 80. Their density-of-states mass, with all bands and valleys, is 23.0 mₑ. At the edge's own wavevector, the next band of its spin lies 0.05 eV lower. Among the states within 0.1 eV of the edge, that vertical distance falls to zero.", "The gap of these bands, 1.84 eV, is well under HSE06's, 3.14, but HSE06 can overstate the gaps of such compounds, so either may be the nearer.", "The magnetic cell is twice as large as the crystal's primitive cell. That folds the bands, so the next band can be the same one, brought from another wavevector.", "The remaining notes are on the crystal's structure and ground state.", "The crystal lies 122 meV per atom above another structure of this formula, one from the Materials Project in space group P2_1/c."], "on_the_method": {"known_error": "We have no test on magnets or on bands as narrow as its electrons' and holes', whose masses depend strongly on the functional and the U, and whose real carriers often hop as small polarons."}}, "run_times": {"this_property": ["r²SCAN+U single point with band energies, 4 runs (28 atoms, 96 k-points, spin-polarised): from 50 s (bands at 30 k-points) to 2.2 min (bands at 320 k-points) on 16 vCPUs, summing to 6.5 min.", "BoltzTraP2, band interpolation and Boltzmann transport (28 atoms, 22 bands, 175 irreducible k-points): 6 s on 4 vCPUs (AMD EPYC).", "Together these used 1.7 vCPU-hours."]}}